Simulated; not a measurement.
{"material": "amorphous Ga₄₁In₃₂Zn₂₇ oxide", "nominal_atomic_percent": {"Ga": 17.34, "In": 13.53, "O": 57.72, "Zn": 11.42}, "how_its_cells_were_made": "The learned potential PET-MAD-S 1.6 cooled 6 melts of about 99 atoms (starting temperature 3200 to 3500 K) at 70 to 78 K/ps, with its pressure corrected to DFT's, to 45% of their starting temperature, and then to 300 K in a few ps. VASP, in r²SCAN+rVV10 without spin, then relaxed each glass's atoms and volume at 0 K. Springs kept the hot anions from pairing. So fast a quench leaves more disorder than a real glass has, and the composition may really crystallise or unmix.", "cell": "Number 2 of 6. One cell's values scatter about the glass's.", "atoms_in_the_cell": {"Ga": 17, "In": 13, "O": 56, "Zn": 11}, "structure": {"method": "A learned potential's quench, last relaxed in r²SCAN+rVV10 by our DFT code.", "cubic_cell_side_angstrom": 10.739, "positions_angstrom": {"Ga": [[6.7, 4.3, 3.16], [0.26, 0.14, 9.09], [0.22, 3.88, 1.34], [7.79, 9.14, 3.19], [3.15, 4.83, 0.16], [7.1, 6.3, 8.87], [6.64, 9.38, 8.67], [4.45, 3.14, 5.02], [9.71, 5.55, 6.59], [1.02, 10.47, 1.2], [1.72, 7.69, 10.39], [5.87, 0.74, 3.66], [4.97, 8.41, 3.33], [0.48, 0.41, 5.91], [9.83, 5.48, 9.62], [7.21, 6.71, 1.55], [2.53, 1.95, 7.36]], "In": [[7.41, 4.06, 0.2], [4.36, 7.38, 8.19], [1.7, 5.48, 7.94], [1.95, 7.02, 2.49], [5.24, 0.84, 7.05], [8.22, 10.65, 6.29], [1.91, 7.99, 5.7], [2.82, 0.67, 4.0], [4.76, 3.63, 8.72], [9.87, 6.11, 3.57], [3.23, 1.74, 0.5], [8.65, 1.41, 1.98], [9.36, 2.97, 4.61]], "O": [[5.35, 3.12, 6.75], [3.58, 1.47, 5.86], [4.67, 2.11, 3.48], [0.51, 5.52, 2.15], [4.49, 10.16, 3.49], [10.49, 4.46, 8.06], [2.12, 0.87, 2.09], [0.75, 6.27, 9.77], [1.84, 3.53, 0.52], [7.05, 0.56, 8.05], [4.87, 9.62, 7.92], [8.49, 4.04, 6.37], [5.72, 4.7, 4.66], [8.05, 5.57, 2.91], [9.68, 1.39, 9.05], [8.61, 8.04, 1.96], [7.78, 8.8, 7.31], [10.43, 9.14, 9.54], [7.48, 9.83, 10.3], [1.7, 0.33, 10.27], [9.58, 1.53, 6.1], [2.71, 8.39, 9.05], [4.45, 0.06, 0.2], [4.4, 3.44, 0.06], [6.13, 6.31, 7.12], [9.95, 10.69, 1.25], [1.35, 8.63, 1.21], [3.54, 5.36, 9.05], [1.25, 0.7, 7.59], [10.6, 4.67, 5.01], [5.85, 8.06, 1.73], [1.1, 1.78, 4.8], [3.85, 1.65, 8.64], [3.52, 7.39, 3.87], [8.88, 6.43, 8.24], [8.95, 6.89, 5.39], [6.45, 0.54, 5.37], [10.11, 2.79, 2.58], [3.25, 6.68, 6.56], [6.69, 4.44, 9.01], [7.53, 2.65, 3.5], [10.22, 9.67, 6.61], [9.6, 4.09, 0.07], [2.94, 6.53, 0.74], [6.09, 5.01, 1.55], [0.49, 6.91, 6.92], [8.0, 6.21, 10.63], [8.94, 10.02, 4.29], [7.03, 10.7, 2.41], [2.23, 3.69, 7.05], [6.55, 8.27, 4.31], [6.0, 7.7, 9.41], [1.77, 9.94, 5.14], [0.62, 7.57, 4.03], [3.13, 4.29, 4.44], [7.41, 2.05, 0.46]], "Zn": [[5.94, 9.85, 0.82], [9.81, 8.22, 7.93], [3.51, 10.15, 9.41], [9.98, 8.59, 5.0], [9.16, 9.09, 0.35], [6.68, 4.52, 6.46], [7.93, 0.98, 9.72], [4.11, 5.86, 4.96], [9.6, 2.76, 7.71], [7.16, 7.49, 5.95], [1.51, 3.66, 5.14]]}}, "density": {"method": "The volume that VASP's r²SCAN+rVV10 gave after the learned potential's quench.", "known_error": "It was 4% from the measured density (root mean square) in 45 oxide glasses and dense films.", "g_per_cm3": 5.76}, "thermal_conductivity": {"method": "Calculated by the harmonic theory of Allen and Feldman, in r²SCAN+rVV10 without spin, by our plane-wave PAW DFT code. That relaxed the cell's atoms again at its volume, to 0.003 eV/Å, and found its force constants by perturbation theory, at 500 eV and Γ. They were interpolated to 4×4×4 wavevectors, with the long-ranged forces of the Born charges. A mode's diffusivity sums its couplings to the others by the heat flux, and we gave that sum's delta function a Gaussian's standard deviation of 1.1 meV, which is four spacings of the lower half of the modes. The modes have Bose–Einstein statistics, and the structure is frozen at every temperature. Anharmonicity, the long free paths of sound waves, any electrons' heat and a film's interfaces are left out.", "known_error": "It usually reads low, and it failed its check on films. For about 55 bulk oxide glasses at room temperature, it gave a median 0.8 of the measured value, and 0.65 to 1.1 for eight in ten. About a quarter of those were measured as diffusivities, which we multiplied by our own heat capacities. For 19 oxide and nitride films the median was 0.8 too, but that range was 0.5 to 1.6, and it predicted the changes between one laboratory's films no better than assuming none. In–Zn and In–Ga–Zn oxides read 0.45 to 0.75, and no oxide of Hf or Zr could be checked. Other temperatures are nearly unchecked, and the cold values can be much lower still, as Si₃N₄'s was at 100 K.", "at_300_k_w_per_m_k": 0.722, "along_x_y_and_z_at_300_k_w_per_m_k": [0.705, 0.769, 0.692], "by_temperature_w_per_m_k": {"100 K": 0.41, "150 K": 0.535, "200 K": 0.621, "250 K": 0.68, "300 K": 0.722, "400 K": 0.773, "500 K": 0.801, "600 K": 0.817}}, "dielectric_response": {"method": "Perturbation theory in r²SCAN+rVV10 by our DFT code, on a shifted 2×2×2 mesh, with the ions' part from the harmonic modes at Γ. One soft mode can dominate that part in a cell.", "known_error": "These weren't themselves checked against measurements. In 356 oxide cells both constants were a median 2% above those of a method in VASP, whose static constant erred by about 25% against measured oxides. That one was 1.6 to 1.8 times too high for five of nine films with much La or Zr, and only 0.4 to 0.6 of the four highest measured constants, those of Nb₂O₅, SrTa₂O₆, LaLuO₃ and a bismuth borate.", "electronic_dielectric_constant": 3.91, "static_dielectric_constant": 11.8, "mean_born_charges_e": {"Ga": 2.87, "In": 3.19, "O": -2.02, "Zn": 2.1}}, "run_times": ["r²SCAN+rVV10 relaxation, perturbation theory with a field and Allen–Feldman sums in our DFT code (97 atoms): 664 s on 16 vCPUs (AMD EPYC)."]}